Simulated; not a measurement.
{"formula": "Nb4Mo2Sn3C3", "space_group": "C2/c", "property": "electric field gradients and quadrupole couplings", "method": {"name": "r²SCAN", "program": "dft", "known_error": "In our tests on 74 crystals, 83 quadrupole couplings of various elements lay typically 10% from the measured ones, and within 25% four times in five, though small ones can be far off."}, "notes": ["The gradients are for atoms at rest. Vzz is the tensor's principal value of largest size. A coupling is the size of eQVzz/h, for the isotope's tabulated quadrupole moment Q (Stone, IAEA, INDC(NDS)-0833, 2021). A site's number counts its element's sites in the structure's order.", "Spin–orbit coupling is left out, which can move the gradients at and beside Sn. In our tests it moved some heavy elements' by next to nothing, and Bi's in Bi₂Se₃ by over half.", "The remaining notes are on the crystal's structure and ground state.", "r²SCAN puts grey tin, the reference for Sn, about 0.1 eV per atom too far below white tin, the metal (against the real difference in Mehl et al., arXiv:2010.07168). So a metal's formation energy can be about 0.1 eV too high for each Sn atom, as our fit to measured intermetallics also finds, with a wide scatter. That changes its energy above the hull only where elemental Sn is a competing phase."], "caution": "Some of these results are doubtful; see the notes after them.", "structure": {"cell": {"a": 9.73, "b": 5.616, "c": 13.989, "beta": 103.43}, "sites": [["Nb", "8f", 0.1113, 0.0854, 0.084], ["Nb", "8f", 0.2228, 0.0819, 0.4158], ["Mo", "8f", 0.0561, 0.4177, 0.922], ["Sn", "4e", 0, 0.9019, 0.25], ["Sn", "8f", 0.1597, 0.4236, 0.2504], ["C", "4c", 0.25, 0.25, 0], ["C", "8f", 0.0839, 0.2498, 0.4999]], "relaxed_in": "r²SCAN", "starting_structure": "a calculated one from the Open Quantum Materials Database"}, "values": {"sites": {"Nb1": {"Vzz_1e21_V_per_m2": 1.49, "asymmetry": 0.24, "Vzz_axis": "at 61° to its shortest bond (to C)", "isotope": "93Nb", "quadrupole_coupling_size_MHz": 11.5, "highest_NQR_line_MHz": 1.91}, "Nb2": {"Vzz_1e21_V_per_m2": 1.49, "asymmetry": 0.23, "Vzz_axis": "at 62° to its shortest bond (to C)", "isotope": "93Nb", "quadrupole_coupling_size_MHz": 11.6, "highest_NQR_line_MHz": 1.92}, "Mo": {"Vzz_1e21_V_per_m2": -3.01, "asymmetry": 0.15, "isotope": "95Mo", "quadrupole_coupling_size_MHz": 1.6, "highest_NQR_line_MHz": 0.478}, "Sn1": {"Vzz_1e21_V_per_m2": -24.6, "asymmetry": 0.03}, "Sn2": {"Vzz_1e21_V_per_m2": -24.6, "asymmetry": 0.04}, "C1": {"Vzz_1e21_V_per_m2": 0.4, "asymmetry": 0.79}, "C2": {"Vzz_1e21_V_per_m2": 0.25, "asymmetry": 0.49}}}, "ground_state": {"method": "r²SCAN", "program": "dft", "energy_above_hull_meV_per_atom": 88, "magnetic_order": "none"}, "notes_on_the_results": {"notes": ["By Löwdin's projections, Nb1's d orbitals hold 4.22 electrons, and dxy + dx²−y² − (dxz + dyz)/2 − dz² is −0.07, with z along the axis of Vzz; Nb2's d orbitals hold 4.22 electrons, and dxy + dx²−y² − (dxz + dyz)/2 − dz² is −0.07, with z along the axis of Vzz. These counts move charge from anions to cations, so they compare only between sites with like neighbours, and to about 0.03 electron. A positive imbalance makes Vzz more positive, but uneven p orbitals, which aren't counted, often outweigh it.", "At Mo, Sn1, Sn2, C1 and C2, a coarser mesh of k-points may change the gradient by up to a quarter, or by 0.04 × 10²¹ V/m² where it is small."]}, "run_times": {"this_property": ["r²SCAN single point with electric field gradients, 2 runs (24 atoms): 25 s (243 k-points) and 56 s (576 k-points) on 16 vCPUs (Intel Xeon).", "r²SCAN single point (24 atoms, 243 k-points): 21 s on 16 vCPUs (AMD EPYC).", "Together these used 27 vCPU-minutes."]}}